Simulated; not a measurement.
{"formula": "C6H18B3Cl6N3Si3", "space_group": "R3c", "property": "band gap under pressure", "method": {"name": "r²SCAN+rVV10, from cells of slightly less and more volume with the shape and atoms relaxed, at 0 K", "program": "dft", "known_error": "In our tests of r²SCAN on nine mostly stiff crystals without moments, the gap's dE/d ln V was on average 1.0 eV from the measured one and its dE/dP 7 meV per GPa, though a soft crystal's error per GPa can be many times that."}, "notes": ["Its molecules, chains or layers are only weakly bound to one another, so the modulus, and any slope per GPa, is rough.", "The remaining notes are on the crystal's structure and ground state.", "In a crystal of molecules, the gap in r²SCAN+rVV10 was typically 35 to 45% narrower than by G₀W₀ in our tests."], "caution": "Some of these results are doubtful; see the notes after them.", "structure": {"cell": {"a": 16.765, "c": 12.107}, "sites": [["N", "18b", 0.005, 0.0862, 0], ["H", "18b", 0.0085, 0.1481, -0.0023], ["H", "18b", 0.0494, 0.234, 0.5294], ["H", "18b", 0.0604, 0.5415, 0.9653], ["H", "18b", 0.0782, 0.2511, 0.179], ["H", "18b", 0.0792, 0.1591, 0.7488], ["H", "18b", 0.1659, 0.4272, 0.2011], ["Si", "18b", 0.1263, 0.4442, 0.0142], ["B", "18b", 0.0893, 0.0052, 0.4993], ["C", "18b", 0.0821, 0.2249, 0.2601], ["C", "18b", 0.1582, 0.4807, 0.1588], ["Cl", "18b", 0.0201, 0.3636, 0.6741], ["Cl", "18b", 0.1981, 0.4281, 0.4436]], "relaxed_in": "r²SCAN+rVV10", "starting_structure": "a measured one from the Crystallography Open Database"}, "values": {"gap_slope_with_pressure_meV_per_GPa": 135, "gap_slope_with_log_volume_eV": -1.39, "least_direct_gap_slope_with_log_volume_eV": null, "hydrostatic_bulk_modulus_GPa": 10.3}, "ground_state": {"method": "r²SCAN+rVV10", "program": "dft", "energy_above_hull_meV_per_atom": 49, "band_gap_eV": 5.79, "magnetic_order": "none"}, "notes_on_the_results": {"notes": ["With 2% less and more volume (steps of 0.02 in ln V), and the shape and atoms relaxed, the pressure changes by +0.23 and −0.19 GPa, which is a bulk modulus of 10.3 GPa. Each 1% of volume changes a by 0.27% and c by 0.46%.", "The r²SCAN+rVV10 gap changes by +28 meV when squeezed and by −27 meV when stretched, so dE/d ln V is −1.39 eV and dE/dP is 135.0 meV per GPa.", "The least direct gap changes by +19 meV when squeezed and by −28 meV when stretched. Those make no single slope. The squeezed side alone gives a dE/d ln V of −0.93 eV and the stretched side −1.39, and neither counts as a result.", "The remaining notes are on the crystal's structure and ground state.", "Its volume ends 8% smaller than in the measured structure from which it began. The calculation leaves out thermal and zero-point expansion."]}, "run_times": {"this_property": ["r²SCAN+rVV10 relaxation in a fixed cell, 5 runs (78 atoms, 54 k-points): from 21 s (2 steps) to 80 s (5 steps) on 16 vCPUs, summing to 4.0 min.", "r²SCAN+rVV10 single point with band energies, 3 runs (78 atoms, 3×3×3 k-mesh, bands at 25 k-points): 19 to 82 s each on 16 vCPUs, summing to 2.8 min.", "Together these used 1.8 vCPU-hours."]}}